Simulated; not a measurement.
{"formula": "CeAgPb", "space_group": "P6_3mc", "property": "a calculation that gave no result", "of": {"calculation": "magnetocrystalline anisotropy", "settings": {"functional": "r2SCAN", "self-consistent": false}}, "method": {"name": "magnetocrystalline anisotropy, for the crystal as relaxed in r²SCAN", "program": "dft"}, "notes": ["The remaining notes are on the crystal's structure and ground state.", "r²SCAN leaves the 4f electron of trivalent Ce at the Fermi level, which can make an insulator a metal. A partly filled 4f shell has several states in r²SCAN, and a calculation can end in one that is up to 0.1 eV per atom above the lowest.", "r²SCAN can give a metal moments that are too large, or that the real one lacks, and can choose the wrong order."], "caution": "The crystal's structure or ground state is in some doubt; see the notes after the results.", "structure": {"cell": {"a": 4.884, "c": 7.781}, "sites": [["Ce", "2a", 0, 0, 0], ["Ag", "2b", "1/3", "2/3", 0.1944], ["Pb", "2b", "1/3", "2/3", 0.7821]], "relaxed_in": "r²SCAN", "starting_structure": "a calculated one from the Materials Project"}, "ground_state": {"method": "r²SCAN", "program": "dft", "energy_above_hull_meV_per_atom": 0, "magnetic_order": "antiferromagnetic", "kind_of_order_is_decided_in_this_method": false}, "notes_on_the_results": {"notes": ["The anisotropy is not settled, since the spins' response to spin–orbit coupling could not be solved.", "The remaining notes are on the crystal's structure and ground state.", "The magnetic order is undecided, since the states that were compared may fill their orbitals differently."]}, "run_times": {"this_calculation": ["r²SCAN single point with force-theorem magnetic anisotropy, stopped by an error (12 atoms, 128 k-points, spin-polarised): 2.3 min on 16 vCPUs (AMD EPYC)."]}}